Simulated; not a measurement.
{"formula": "Cm(NO3)(OH)2", "space_group": "P2_1", "property": "band gap", "method": {"name": "HSE06, without phonons or spin–orbit coupling, but for the values that name the coupling", "program": "dft", "known_error": "We have no test on such magnets, and in our tests on four magnetic dioxides of actinides HSE06 missed the measured gap by 0.3 eV on average."}, "notes": ["Whether the gap is direct is judged in the zone of the magnetic cell, which is twice as large as the crystal's primitive cell and folds its bands.", "The nitrate ion also absorbs light near 4.1 eV, by an excitation within the ion, which a band gap leaves out (in water at 303 nm: Holliman et al., 2017, Sci. Rep. 7, 11105).", "That is with the moments along c, and is only an estimate, since a magnet's band edges may be other states in the two methods.", "The remaining notes are on the crystal's structure and ground state.", "Nearly all the compounds of Cm from which the hull is built are copies of like elements' compounds, so a missing competing phase is likelier than usual.", "r²SCAN+rVV10 can choose the wrong magnetic order, or give one to a crystal that really has none."], "values": {"band_gap_eV": 4.92, "gap_type": "indirect", "least_direct_gap_eV": 5.0, "band_gap_with_spin_orbit_eV": 4.33}, "structure": {"cell": {"a": 6.284, "b": 3.801, "c": 7.671, "beta": 98.02}, "sites": [["Cm", "2a", 0.233, 0, 0.4017], ["N", "2a", 0.2804, 0.3877, 0.0621], ["H", "2a", 0.1077, 0.9947, 0.7644], ["H", "2a", 0.3356, 0.4795, 0.6904], ["O", "2a", 0.0281, 0.0021, 0.6467], ["O", "2a", 0.158, 0.1272, 0.065], ["O", "2a", 0.3139, 0.527, 0.9252], ["O", "2a", 0.3717, 0.502, 0.2105], ["O", "2a", 0.3769, 0.4936, 0.5736]], "relaxed_in": "r²SCAN+rVV10", "starting_structure": "a guess, made by putting other elements into another crystal's structure, with its cell estimated from like compounds, by learned potentials and a fit to DFT's volumes"}, "ground_state": {"method": "r²SCAN+rVV10", "program": "dft", "energy_above_hull_meV_per_atom": 0, "band_gap_eV": 3.19, "band_gap_with_spin_orbit_eV": 2.61, "magnetic_order": "antiferromagnetic"}, "notes_on_the_results": {"notes": ["The gap with spin–orbit coupling is HSE06's, less the 0.59 eV that the coupling takes from the gap in r²SCAN+rVV10 on this structure."]}, "run_times": {"this_property": ["HSE06 single point with band energies (36 atoms, 16 k-points, bands at 5 k-points, spin-polarised): 11 min on 16 vCPUs (AMD EPYC)."]}}